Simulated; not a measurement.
{"formula": "Co2NiPt3", "space_group": "Cmmm", "property": "relaxed structure and formation energy", "method": {"name": "r²SCAN", "program": "dft", "known_error": "On magnetic metals in our tests, it missed measured formation enthalpies by 0.08 eV per atom and volumes by 2% on average. Its competing phases and elements may have used any of our builds. Put on one zero, their energies agreed within 0.13 meV per atom in nine of ten, but about one magnetic run in fifty ended in another state."}, "notes": ["A learned potential took the relaxation's first steps, and DFT finished it. No distortion of lower symmetry was looked for, except any that an order of spins or orbitals brings, so the crystal may be unstable against one.", "The values with spin–orbit coupling rest on a further run, with no atom moved and the spins started along c. All the others leave it out.", "The hull is built from a list of measured and predicted phases of these elements, in the same method. Most of those were relaxed by a learned potential and then loosely by DFT, which in a few left the potential's cell as it was.", "In our tests the cohesive energies of 22 transition metals missed by 0.4 eV per atom on average, and a compound carries its elements' errors in proportion.", "The states at the Fermi level are averaged over about 0.1 eV.", "A label such as Co1 counts that element's sites, in the structure's order.", "The formation energy is relative to ferromagnetic fcc Co (lower in r²SCAN than its usual form), ferromagnetic fcc Ni and fcc Pt.", "Our list of phases has no other structure of this formula, so none was compared.", "r²SCAN puts the magnetic metals Cr, Fe and Co too low in energy beside many of their compounds, so one that has been made can seem unstable, most of all where that element is among its competing phases. In our tests, the formation energies of CoSb, Co₂P, Zr₂Co, HfCo₂, FeGe, FeSi and Cr₃Si lay about 0.1 to 0.2 eV per atom above measured ones, but those of Pt's alloys with Cr or Fe (CrPt₃, FePt, FePt₃ and Fe₃Pt) lay about as far below.", "r²SCAN can give a metal moments that are too large, or that the real one lacks, and can choose the wrong order."], "values": {"formation_energy_eV_per_atom": -0.14, "energy_above_hull_meV_per_atom": 1, "cohesive_energy_eV_per_atom": 5.33, "band_gap_eV": 0.0, "states_at_fermi_level_per_eV_per_atom": 0.75, "unenhanced_sommerfeld_coefficient_mJ_per_K2_per_mol_of_atoms": 1.76, "density_g_per_cm3": 15.88, "volume_Å3_per_atom": 13.28, "magnetic_order": "ferromagnetic", "kind_of_order_is_decided_in_this_method": true, "net_moment_μB_per_formula_unit": 6.22, "formation_energy_with_spin_orbit_eV_per_atom": -0.13, "band_gap_with_spin_orbit_eV": 0.0, "states_at_fermi_level_with_spin_orbit_per_eV_per_atom": 0.78, "dimensions_of_bonding": 3, "is_polar": false, "nearest_neighbours_Å": {"Ni–Pt": 2.63, "Co–Pt": 2.64}, "neighbours": {"Co1": "8 Pt (4 at 2.64 and 4 at 2.65 Å) and 4 Co at 2.69 Å [cuboctahedron]", "Co2": "8 Pt at 2.64 Å and 4 Ni at 2.68 Å [cuboctahedron]", "Co3": "8 Pt (2 at 2.64 and 6 at 2.65 Å) and 4 Co (2 at 2.69 and 2 at 2.70 Å) [cuboctahedron]", "Ni": "8 Pt (2 at 2.63, 4 at 2.64 and 2 at 2.65 Å), 2 Co at 2.68 Å and 2 Ni at 2.72 Å [cuboctahedron]", "Pt1": "2 Ni at 2.63 Å, 6 Co at 2.64 Å and 4 Pt at 2.69 Å [cuboctahedron]", "Pt2": "3 Ni (2 at 2.64 and 1 at 2.65 Å), 5 Co (1 at 2.64 and 4 at 2.65 Å) and 4 Pt at 2.69 Å [cuboctahedron]"}, "lowest_mixture_of_other_formulas": [{"formula": "Co3NiPt4", "space_group": "I4/mmm", "share_of_atoms": 0.762, "formation_energy_eV_per_atom": -0.14, "structure_is_from": "Alexandria"}, {"formula": "Co2Ni3Pt5", "space_group": "C2/m", "share_of_atoms": 0.238, "formation_energy_eV_per_atom": -0.14, "structure_is_from": "Alexandria"}], "energy_above_that_mixture_meV_per_atom": 1}, "structure": {"cell": {"a": 3.806, "b": 11.413, "c": 7.337}, "sites": [["Co", "2a", 0, 0, 0], ["Co", "2d", 0, 0, 0.5], ["Co", "4i", 0, 0.3336, 0], ["Ni", "4j", 0, 0.3349, 0.5], ["Pt", "4l", 0, 0.5, 0.2499], ["Pt", "8n", 0, 0.167, 0.251]], "relaxed_in": "r²SCAN", "before_relaxation": {"source": "a calculated one from the Alexandria database", "space_group": "Cmmm", "cell": {"a": 3.837, "b": 11.484, "c": 7.374}, "sites": [["Co", "2a", 0, 0, 0], ["Co", "2d", 0, 0, 0.5], ["Co", "4i", 0, 0.3344, 0], ["Ni", "4j", 0, 0.3354, 0.5], ["Pt", "4l", 0, 0.5, 0.2487], ["Pt", "8n", 0, 0.1666, 0.2492]]}}, "notes_on_the_results": {"notes": ["The relaxed crystal is itself among the listed phases, one from Alexandria."]}, "run_times": {"relaxation_and_ground_state": ["The learned potential PET-OMat, first guess at the structure, which DFT may not use (12 atoms): 9 s on 4 vCPUs (AMD EPYC).", "r²SCAN single point, 2 runs (12 atoms): 18 s (72 k-points, spin-polarised) and 18 s (300 k-points, light settings) on 4 vCPUs (Intel Xeon).", "r²SCAN single point, 38 runs (spin-polarised): from 14 s (12 atoms, 300 k-points, light settings) to 8.4 min (24 atoms, 150 k-points, light settings) on 16 vCPUs (Intel Xeon), summing to 60 min.", "r²SCAN relaxation, 4 runs (spin-polarised): from 25 s (12 atoms, 240 k-points, 5 steps) to 2.8 min (24 atoms, 180 k-points, 6 steps) on 16 vCPUs (Intel Xeon), summing to 6.9 min.", "r²SCAN single point, 3 runs (spin-polarised, light settings): from 54 s (12 atoms, 300 k-points) to 3.7 min (24 atoms, 160 k-points) on 16 vCPUs (Intel Xeon), summing to 7.8 min.", "r²SCAN single point with band energies (12 atoms, 540 k-points, bands at 244 k-points, spin-polarised): 79 s on 16 vCPUs (Intel Xeon).", "r²SCAN single point with density of states (12 atoms, 108 k-points, 864-point k-mesh for the density of states, spin-polarised): 34 s on 16 vCPUs (Intel Xeon).", "r²SCAN+SOC single point with density of states (12 atoms, 108 k-points, 864-point k-mesh for the density of states): 2.2 min on 16 vCPUs (Intel Xeon).", "Together these used 21 vCPU-hours."]}}